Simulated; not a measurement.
{"formula": "Cs2Cu2NiF6", "space_group": "C2/m", "property": "band gap", "method": {"name": "HSE06, without phonons or spin–orbit coupling", "program": "dft", "known_error": "In our tests on 44 magnetic insulators of 3d metals, HSE06 missed the measured gap, mostly an edge of absorption, by 0.7 eV on average, and was usually too wide."}, "notes": ["Whether the gap is direct is judged in the zone of the magnetic cell, which is twice as large as the crystal's primitive cell and folds its bands.", "Excitations within a partly filled d shell can absorb light far below this gap.", "The remaining notes are on the crystal's structure and ground state.", "r²SCAN+U can choose the wrong magnetic order, or give one to a crystal that really has none."], "structure": {"cell": {"a": 10.461, "b": 6.325, "c": 6.29, "beta": 118.66}, "sites": [["Cs", "4i", 0.2298, 0, 0.6865], ["Cu", "4i", 0.4402, 0, 0.2722], ["Ni", "2a", 0, 0, 0], ["F", "4i", 0.2198, 0, 0.1868], ["F", "8j", 0.0039, 0.2203, 0.7677]], "relaxed_in": "r²SCAN+U (U = 2.4 eV on Ni)", "starting_structure": "a calculated one from the Alexandria database"}, "values": {"band_gap_eV": 3.27, "gap_type": "indirect", "least_direct_gap_eV": 3.3, "sizes_of_the_largest_moments_within_atomic_spheres_μB": {"Ni": 1.76}}, "ground_state": {"method": "r²SCAN+U", "program": "dft", "energy_above_hull_meV_per_atom": 150, "band_gap_eV": 1.65, "magnetic_order": "antiferromagnetic"}, "run_times": {"this_property": ["HSE06 single point with band energies (22 atoms, 24 k-points, bands at 4 k-points, spin-polarised): 92 s on 16 vCPUs (Intel Xeon)."]}}